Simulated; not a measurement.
{"formula": "ZrO2", "space_group": "Pca2_1", "property": "a dopant's or impurity's charge states, levels and formation energy", "of": {"defect": "interstitial Mo"}, "series": ["Guests between the atoms in ZrO2 (Pca2_1)", "Mo between the atoms in different crystals"], "results": {"r²SCAN": {"method": {"name": "r²SCAN supercell at one k-point, searched from several starting structures in PBEsol, corrected for its size, and set against HSE06's band edges", "program": "VASP 6.6.1 for the supercells and the alignment of the band edges, and our DFT code for the host's permittivities, gap in HSE06 and competing phases, with our own scripts for the search, the relaxations and the size correction", "known_error": "As it's run here, against 10 measured levels of interstitials (all in Si or Ge), this method was 0.08 eV off on average, or 7% of the gap (18% at worst), where guessing mid-gap is 27% off. Any that it didn't find in the gap (2) count as at its edge. That passed our mark. As it's run here, against 33 measured levels of 4d and 5d metals on a site (21 in Si or Ge), this method was 0.18 eV off on average, or 14% of the gap (35% at worst), and mostly too high, where guessing mid-gap is 26% off. Any that it didn't find in the gap (5) count as at its edge. That passed our mark. The tests of the method as it's run here weren't blind: the calculation, and our rules for which values count, were refined after results on those cases had been seen, though nothing was fitted to them. Formation energies were checked only for 8 interstitial 3d metals in Si, and were 0.43 eV (16%) from measured ones on average, and mostly too low.", "formation_energies": "They are VASP's, and aren't shifted to our DFT code's, since no repeat in that code gave one. Only one of the host's elements is set by our DFT code's formation energy of the host. VASP's PAW files here are lighter, and on 247 binary compounds such files' formation energies differed from our DFT code's by 2% on average, but by up to 0.6 eV an ion in oxides."}, "values": {"stable_charges": null, "transition_levels": null, "formation_energy_with_fermi_level_at_valence_band_top_eV": null, "formation_energy_with_fermi_level_in_mid_gap_eV": null}}, "HSE06": {"method": {"name": "HSE06 supercell at one k-point, with the atoms relaxed from where r²SCAN left them after a search in PBEsol, and also from where the other hybrid did, and corrected for its size", "program": "Our DFT code, after the semilocal runs in VASP 6.6.1, with our own scripts for the search, the relaxations and the size correction", "known_error": "As it's run here, against 9 measured levels of interstitials (all in Si or Ge), this method was 0.13 eV off on average, or 12% of the gap (28% at worst), where guessing mid-gap is 26% off. Any that it didn't find in the gap (2) count as at its edge. That missed our pass mark, since it lacked over a fifth of the levels. It gave no value for 1 more. As it's run here, against 33 measured levels of 4d and 5d metals on a site (21 in Si or Ge), this method was 0.12 eV off on average, or 10% of the gap (32% at worst), and mostly too high, where guessing mid-gap is 26% off. Any that it didn't find in the gap (6) count as at its edge. That passed our mark. The tests of the method as it's run here weren't blind: the calculation, and our rules for which values count, were refined after results on those cases had been seen, though nothing was fitted to them."}, "values": {"stable_charges": null, "transition_levels": null}}, "DD-RSH-CAM": {"method": {"name": "DD-RSH-CAM supercell at one k-point, with the atoms relaxed from where r²SCAN left them after a search in PBEsol, and also from where the other hybrid did, and corrected for its size", "program": "Our DFT code, after the semilocal runs in VASP 6.6.1, with our own scripts for the search, the relaxations and the size correction", "known_error": "As it's run here, against 9 measured levels of interstitials (all in Si or Ge), this method was 0.23 eV off on average, or 20% of the gap (54% at worst), and mostly too high, where guessing mid-gap is 26% off. Any that it didn't find in the gap (2) count as at its edge. That missed our pass mark, since it lacked over a fifth of the levels. It gave no value for 1 more. As it's run here, against 31 measured levels of 4d and 5d metals on a site (21 in Si or Ge), this method was 0.17 eV off on average, or 13% of the gap (32% at worst), and mostly too high, where guessing mid-gap is 25% off. Any that it didn't find in the gap (6) count as at its edge. That passed our mark. It gave no value for 2 more. The tests of the method as it's run here weren't blind: the calculation, and our rules for which values count, were refined after results on those cases had been seen, though nothing was fitted to them."}, "values": {"stable_charges": null, "transition_levels": null}}}, "explaining_quantities": {"about": "These are for the first supercell, and the charges that came out stable, except those whose energy is only an estimate. Each functional relaxes from the last one's structure, and stops once it's predicted to gain under 8 meV more (16 in r²SCAN, after its first step), so distances may be a few hundredths of an Å off its own minimum, or still the last one's. One k-point can split bonds that should be equal, by as much as 6% for a soft centre in a narrow gap, and so a splitting of that size doesn't show a real distortion. A guest's move off its site may be false too. Orbitals are Kohn–Sham ones at the supercell's one k-point, which misses the band edges, and count from that functional's own valence-band top with no correction for the cell's charge, so they aren't transition levels. The nearest atoms needn't all be bonded.", "host_band_edges_on_r²SCAN's_structure_with_the_mean_potentials_aligned": {"r²SCAN": {"valence_band_top_eV": 0.0, "conduction_band_bottom_eV": 4.39}, "HSE06": {"valence_band_top_eV": -0.73, "conduction_band_bottom_eV": 4.77}}, "r²SCAN": {"moments_and_shares": "within VASP's atomic spheres", "by_charge": {"+6": {"is_settled": false, "nearest_atoms_Å": {"O": [1.84, 1.9, 1.91, 2.0, 2.01, 2.09, 2.09]}, "largest_move_of_a_host_atom_Å": 0.89, "the_cell's_moment_μB": 0, "highest_filled_orbital": {"eV": -0.12, "percent_on_the_guest": 0}, "lowest_empty_orbital": {"eV": 1.82, "percent_on_the_guest": 63}}, "+5": {"is_settled": false, "nearest_atoms_Å": {"O": [1.85, 1.93, 1.93, 1.95, 1.97, 2.0]}, "largest_move_of_a_host_atom_Å": 0.88, "the_cell's_moment_μB": 1, "moment_on_the_guest_μB": 0.68, "highest_filled_orbital": {"eV": 1.48, "percent_on_the_guest": 59}, "lowest_empty_orbital": {"eV": 2.31, "percent_on_the_guest": 67}}, "+4": {"is_settled": false, "nearest_atoms_Å": {"O": [1.93, 1.95, 1.96, 1.99, 2.06, 2.07]}, "largest_move_of_a_host_atom_Å": 0.61, "the_cell's_moment_μB": 2, "moment_on_the_guest_μB": 1.38, "highest_filled_orbital": {"eV": 1.35, "percent_on_the_guest": 64}, "lowest_empty_orbital": {"eV": 2.38, "percent_on_the_guest": 68}}, "+3": {"is_settled": false, "nearest_atoms_Å": {"O": [2.01, 2.02, 2.03, 2.06, 2.07, 2.09]}, "largest_move_of_a_host_atom_Å": 0.63, "the_cell's_moment_μB": 3, "moment_on_the_guest_μB": 2.09, "highest_filled_orbital": {"eV": 1.81, "percent_on_the_guest": 67}, "lowest_empty_orbital": {"eV": 2.99, "percent_on_the_guest": 52}}, "+2": {"is_settled": false, "nearest_atoms_Å": {"O": [2.04, 2.07, 2.12, 2.15, 2.19, 2.27, 2.36]}, "largest_move_of_a_host_atom_Å": 0.56, "the_cell's_moment_μB": 0, "highest_filled_orbital": {"eV": 1.47, "percent_on_the_guest": 58}, "lowest_empty_orbital": {"eV": 3.67, "percent_on_the_guest": 58}}, "+1": {"is_settled": false, "nearest_atoms_Å": {"O": [2.09, 2.11, 2.12, 2.16, 2.26]}, "largest_move_of_a_host_atom_Å": 0.44, "the_cell's_moment_μB": 1, "moment_on_the_guest_μB": 0.75, "highest_filled_orbital": {"percent_on_the_guest": 68}, "lowest_empty_orbital": {"eV": 3.61, "percent_on_the_guest": 52}}, "0": {"is_settled": false, "nearest_atoms_Å": {"O": [2.09, 2.13, 2.14, 2.15, 2.16, 2.3], "Zr": [2.54]}, "largest_move_of_a_host_atom_Å": 0.48, "the_cell's_moment_μB": 0, "highest_filled_orbital": {"eV": 2.92, "percent_on_the_guest": 61}, "lowest_empty_orbital": {"eV": 4.4, "percent_on_the_guest": 2}}}}, "HSE06": {"moments_and_shares": "Hirshfeld's and Voronoi's, in our DFT code", "by_charge": {"+6": {"is_settled": false, "nearest_atoms_Å": {"O": [1.83, 1.9, 1.91, 1.98, 2.0, 2.07, 2.07]}, "largest_move_of_a_host_atom_Å": 0.91, "the_cell's_moment_μB": 0, "highest_filled_orbital": {"eV": -0.13, "percent_on_the_guest": 0}, "lowest_empty_orbital": {"percent_on_the_guest": 49}}, "+5": {"is_settled": false, "nearest_atoms_Å": {"O": [1.85, 1.92, 1.93, 1.94, 1.96, 2.0]}, "largest_move_of_a_host_atom_Å": 0.86, "the_cell's_moment_μB": 1, "moment_on_the_guest_μB": 0.64, "highest_filled_orbital": {"eV": 1.38, "percent_on_the_guest": 46}, "lowest_empty_orbital": {"eV": 3.45, "percent_on_the_guest": 54}}, "+4": {"is_settled": false, "nearest_atoms_Å": {"O": [1.93, 1.96, 1.97, 1.97, 2.02, 2.04]}, "largest_move_of_a_host_atom_Å": 0.74, "the_cell's_moment_μB": 2, "moment_on_the_guest_μB": 1.32, "highest_filled_orbital": {"eV": 1.57, "percent_on_the_guest": 52}, "lowest_empty_orbital": {"eV": 3.68, "percent_on_the_guest": 52}}, "+3": {"is_settled": false, "nearest_atoms_Å": {"O": [2.01, 2.02, 2.02, 2.04, 2.06]}, "largest_move_of_a_host_atom_Å": 0.69, "the_cell's_moment_μB": 3, "moment_on_the_guest_μB": 1.96, "highest_filled_orbital": {"eV": 1.93, "percent_on_the_guest": 52}, "lowest_empty_orbital": {"eV": 4.34, "percent_on_the_guest": 38}}, "+2": {"is_settled": false, "nearest_atoms_Å": {"O": [2.03, 2.06, 2.11, 2.14, 2.17, 2.26, 2.36]}, "largest_move_of_a_host_atom_Å": 0.52, "the_cell's_moment_μB": 0, "highest_filled_orbital": {"eV": 1.78, "percent_on_the_guest": 48}, "lowest_empty_orbital": {"eV": 4.95, "percent_on_the_guest": 39}}, "+1": {"is_settled": false, "nearest_atoms_Å": {"O": [2.09, 2.1, 2.12, 2.15, 2.23]}, "largest_move_of_a_host_atom_Å": 0.4, "the_cell's_moment_μB": 1, "moment_on_the_guest_μB": 0.69, "highest_filled_orbital": {"eV": 2.6, "percent_on_the_guest": 56}, "lowest_empty_orbital": {"eV": 4.86, "percent_on_the_guest": 34}}, "0": {"is_settled": false, "nearest_atoms_Å": {"O": [2.09, 2.13, 2.14, 2.14, 2.16, 2.27], "Zr": [2.54]}, "largest_move_of_a_host_atom_Å": 0.44, "the_cell's_moment_μB": 0, "highest_filled_orbital": {"eV": 3.34, "percent_on_the_guest": 50}, "lowest_empty_orbital": {"eV": 5.55, "percent_on_the_guest": 1}}}}, "DD-RSH-CAM": {"moments_and_shares": "Hirshfeld's and Voronoi's, in our DFT code", "by_charge": {"+6": {"is_settled": false, "nearest_atoms_Å": {"O": [1.81, 1.89, 1.89, 1.96, 1.98, 2.05, 2.05]}, "largest_move_of_a_host_atom_Å": 0.95, "the_cell's_moment_μB": 0, "highest_filled_orbital": {"eV": -0.12, "percent_on_the_guest": 0}, "lowest_empty_orbital": {"eV": 3.89, "percent_on_the_guest": 49}}, "+5": {"is_settled": false, "nearest_atoms_Å": {"O": [1.83, 1.9, 1.91, 1.93, 1.96, 1.98]}, "largest_move_of_a_host_atom_Å": 0.86, "the_cell's_moment_μB": 1, "moment_on_the_guest_μB": 0.67, "highest_filled_orbital": {"eV": 1.42, "percent_on_the_guest": 47}, "lowest_empty_orbital": {"eV": 4.5, "percent_on_the_guest": 54}}, "+4": {"is_settled": false, "nearest_atoms_Å": {"O": [1.93, 1.95, 1.96, 1.96, 2.02, 2.02]}, "largest_move_of_a_host_atom_Å": 0.75, "the_cell's_moment_μB": 2, "moment_on_the_guest_μB": 1.37, "highest_filled_orbital": {"eV": 1.57, "percent_on_the_guest": 52}, "lowest_empty_orbital": {"eV": 4.64, "percent_on_the_guest": 52}}, "+3": {"is_settled": false, "nearest_atoms_Å": {"O": [2.01, 2.03, 2.03, 2.03, 2.05, 2.07]}, "largest_move_of_a_host_atom_Å": 0.67, "the_cell's_moment_μB": 3, "moment_on_the_guest_μB": 2.04, "highest_filled_orbital": {"eV": 1.92, "percent_on_the_guest": 52}, "lowest_empty_orbital": {"eV": 5.4, "percent_on_the_guest": 36}}, "+1": {"is_settled": false, "nearest_atoms_Å": {"O": [2.06, 2.1, 2.12, 2.15, 2.2]}, "largest_move_of_a_host_atom_Å": 0.33, "the_cell's_moment_μB": 1, "highest_filled_orbital": {"eV": 2.9, "percent_on_the_guest": 50}, "lowest_empty_orbital": {"eV": 5.88, "percent_on_the_guest": 32}}, "0": {"is_settled": false, "nearest_atoms_Å": {"O": [2.13, 2.13, 2.15, 2.18, 2.24], "Zr": [2.52]}, "largest_move_of_a_host_atom_Å": 0.37, "the_cell's_moment_μB": 0, "highest_filled_orbital": {"eV": 3.6, "percent_on_the_guest": 51}, "lowest_empty_orbital": {"eV": 6.54, "percent_on_the_guest": 0}}}}}, "structure": {"host": {"relaxed_in": "r²SCAN", "relaxed_by": "our DFT code", "cell": {"a": 5.286, "b": 5.072, "c": 5.097}, "sites": [["Zr", "4a", 0.0306, 0.2335, 0], ["O", "4a", 0.1342, 0.4323, 0.3583], ["O", "4a", 0.2294, 0.9637, 0.7512]], "starting_structure": "a calculated one from the Materials Project"}, "defect_in_r²SCAN": {"supercell_vectors_Å": [[10.572, 0.0, 0.0], [5.286, -10.144, 0.0], [5.286, 0.0, -10.195]], "the_16_nearest_atoms_from_the_guest_by_charge_Å": {"+6, not settled": [["O", -1.13, -0.59, -1.33], ["O", -1.12, -1.05, 1.12], ["O", 1.36, 1.1, -0.78], ["O", 1.36, -0.9, 1.16], ["O", -0.07, 1.37, 1.47], ["O", -1.25, 1.58, -0.54], ["O", 1.12, -1.33, -1.16], ["Zr", -2.83, -0.02, 0.03], ["Zr", 0.61, -2.83, 0.29], ["Zr", 0.83, -0.02, -2.79], ["Zr", 0.46, 2.93, -0.01], ["Zr", 0.73, 0.21, 2.99], ["Zr", 3.29, 0.27, 0.34], ["O", 2.43, 1.13, 2.0], ["O", -1.26, -3.3, -0.66], ["O", -2.99, 1.09, 1.79]], "+5, not settled": [["O", -0.08, -1.2, -1.41], ["O", 0.13, 1.36, 1.37], ["O", -1.16, -1.19, 0.99], ["O", -1.15, 1.34, -0.83], ["O", 1.41, -1.01, 0.93], ["O", 1.47, 0.96, -0.96], ["Zr", -2.74, -0.07, 0.05], ["Zr", 0.82, 2.83, -0.19], ["Zr", 0.85, -2.84, -0.04], ["Zr", 1.08, 0.13, 2.82], ["Zr", 1.2, -0.15, -2.88], ["O", 2.42, -1.42, -1.47], ["O", 2.72, 0.98, 1.68], ["Zr", 3.36, -0.1, -0.12], ["O", -2.68, 1.05, 1.76], ["O", -2.99, -1.49, -1.42]], "+4, not settled": [["O", -1.35, 0.89, -1.05], ["O", 0.04, 1.37, 1.39], ["O", 1.15, -1.29, 0.93], ["O", 0.43, -1.23, -1.5], ["O", 1.25, 1.38, -0.89], ["O", -1.41, -1.23, 0.89], ["Zr", 2.68, -0.22, -0.22], ["Zr", -0.87, -0.06, 2.71], ["Zr", -0.51, 2.79, -0.33], ["Zr", -0.52, -2.84, -0.2], ["O", -2.13, -1.54, -1.54], ["Zr", -0.91, -0.29, -2.96], ["O", -2.55, 0.82, 1.64], ["Zr", -3.19, -0.22, -0.21], ["O", 2.85, 0.85, 1.56], ["O", 0.53, -1.33, 3.54]], "+3, not settled": [["O", -1.41, 0.96, -1.07], ["O", 1.16, -1.34, 0.96], ["O", 0.37, -1.31, -1.51], ["O", 1.26, 1.37, -0.88], ["O", 0.01, 1.45, 1.47], ["O", -1.42, -1.21, 0.94], ["Zr", 2.64, -0.21, -0.13], ["Zr", -0.56, 2.74, -0.25], ["Zr", -0.86, -0.02, 2.71], ["Zr", -0.53, -2.82, -0.15], ["O", -2.18, -1.53, -1.48], ["Zr", -0.93, -0.27, -2.89], ["O", -2.57, 0.84, 1.67], ["Zr", -3.19, -0.19, -0.17], ["O", 2.82, 0.86, 1.63], ["O", 0.05, 1.42, -3.52]], "+2, not settled": [["O", -1.14, 1.2, -1.19], ["O", 1.09, -1.15, -1.33], ["O", 0.6, 1.42, 1.46], ["O", 1.35, -1.19, 1.18], ["O", -1.21, -1.4, 1.17], ["O", 1.52, 1.39, -0.96], ["O", -1.45, -1.32, -1.32], ["O", -1.95, 0.95, 1.55], ["Zr", -0.26, -0.15, 2.66], ["Zr", 0.05, -2.69, -0.07], ["Zr", -0.04, 2.75, -0.2], ["Zr", -2.76, -0.07, -0.11], ["Zr", 2.8, -0.19, -0.14], ["Zr", -0.34, -0.1, -2.81], ["O", 3.28, 0.9, 1.61], ["O", 0.62, 1.51, -3.56]], "+1, not settled": [["O", -1.32, 1.01, -1.25], ["O", 1.18, -1.34, 1.08], ["O", 0.72, -1.3, -1.5], ["O", 0.23, 1.44, 1.54], ["O", 1.39, 1.36, -0.95], ["O", -1.41, -1.45, 1.0], ["Zr", 2.58, -0.29, -0.19], ["Zr", -0.61, -0.23, 2.55], ["Zr", -0.32, 2.63, -0.26], ["Zr", -0.26, -2.77, -0.19], ["O", -1.89, -1.56, -1.5], ["Zr", -2.94, -0.22, -0.21], ["Zr", -0.66, -0.26, -2.88], ["O", -2.38, 0.78, 1.6], ["O", 2.97, 0.79, 1.58], ["O", 0.3, 1.39, -3.58]], "0, not settled": [["O", 1.14, -1.38, 1.08], ["O", 0.68, -1.35, -1.5], ["O", 1.36, 1.36, -0.94], ["O", -1.39, 1.03, -1.26], ["O", 0.19, 1.45, 1.59], ["O", -1.47, -1.45, 1.01], ["Zr", 2.52, -0.3, -0.17], ["Zr", -0.41, 2.58, -0.21], ["Zr", -0.7, -0.22, 2.54], ["Zr", -0.33, -2.77, -0.19], ["Zr", -0.72, -0.28, -2.78], ["O", -1.98, -1.63, -1.49], ["Zr", -2.96, -0.25, -0.19], ["O", -2.48, 0.77, 1.67], ["O", 2.91, 0.77, 1.61], ["O", 0.23, 1.37, -3.55]]}}}, "notes": {"on all the methods": ["Charges from +6 to 0 were calculated, in a supercell of 96 atoms whose images lie 10.6 Å apart. There, at one mean-value k-point, away from Γ, VASP relaxed 40 defect structures with PBEsol, and then, with r²SCAN, the best at each charge that the defect held. A relaxation stops, often at its first step in the second functional, once it is predicted to gain under 4 meV more in the first or 8 meV in the second (16 after its first step), and that gain is counted. One that runs out of steps may have up to 50 meV left. The size correction (after Kumagai and Oba) uses a static permittivity of 22 to 28 by axis.", "Only its likeliest places were calculated, so a lower one may have been missed.", "A guest that takes a host atom's site, and leaves that atom between the others, can count as this defect too, but the search often misses such forms. The values aren't compared with those of the two as separate defects, which may cost less.", "Only the nearest neighbours are listed, so longer bonds may be left out.", "Every value leaves out spin–orbit coupling, which in r²SCAN hardly changes the host's gap.", "The host was relaxed with its symmetry kept. On a coarser k-mesh that both codes took, VASP's gap with the supercell's PAW files differs from our DFT code's in HSE06 by +0.004 eV (+0.1%), and in DD-RSH-CAM by +0.013 eV (+0.2%).", "DD-RSH-CAM's share of exact exchange comes from the electronic permittivity in r²SCAN, and wasn't made self-consistent. Fitted to the screening in the random-phase approximation on r²SCAN's bands, its inverse range is 1.49 Å⁻¹.", "The search can miss a lower structure. In the quickest 59 settled defects of a random sample, twelve further random starting structures at each charge that they held lowered the least energy at some Fermi level by over 0.1 eV in 8, in r²SCAN's first supercell, and by up to 1.3 eV (26% of that gap). This record's search had no such random structures.", "To scale any error here, 0.1 eV is 1.8% of this crystal's gap in HSE06. The tests and other runs of ours that the methods' notes cite mostly used earlier builds of the programs."], "on r²SCAN": ["The band edges are HSE06's, by our DFT code, 5.5 eV apart, with the top placed by VASP. Aligned by the mean electrostatic potential, HSE06's valence-band top lies 0.73 eV below r²SCAN's, and its conduction-band bottom 0.38 eV above r²SCAN's, whose gap is 4.39 eV with the supercell's settings. Unless it is said below, a deep level stays put while those edges move, so its depth changes by that edge's shift.", "The defect's levels aren't settled, since at a charge of +6 a rearrangement reached the far half of the cell. Started from the same rearrangement, the perfect supercell gains nothing that matters in PBEsol, so the rearrangement is the defect's own, and reaches too far for this cell.", "The study goes on without counting those runs of the defect, so none of the numbers below is settled.", "At a charge of +4, with two unpaired electrons and 76% of the atoms' spin on one Mo, it has 6 O at 1.93 to 2.07 Å. At a charge of +3, with three unpaired electrons and 76% of the atoms' spin on one Mo, it has 6 O at 2.01 to 2.09 Å. At a charge of +5, with one unpaired electron and 69% of the atoms' spin on one Mo, it has 6 O at 1.85 to 2.00 Å, and 3 O atoms have moved 0.7 to 0.9 Å off their sites. At a charge of +2, it has 7 O at 2.04 to 2.36 Å. At a charge of +6, it has 7 O at 1.84 to 2.09 Å, and 2 O atoms have moved 0.7 to 0.9 Å towards it.", "Where the energy is below zero, the defect would form until it had moved the Fermi level.", "At a charge of +4 the defect can capture an electron from the conduction-band bottom, which frees 3.16 eV. Its luminescence isn't settled, since its levels aren't, so these numbers are only for information. The atoms then move, by 1.8 amu^½ Å in mass-weighted distance, and give 0.95 eV to phonons, so the emission peaks at 2.22 eV. Of that relaxation, 0.30 eV is the correction for the cell's size, mostly for the ions' polarisation beyond it. The motion and its forces are only those within the cell. By the forces that set off that motion, the phonons' mean energy is 76 meV, and so the Huang–Rhys factor is 12. That makes the band 0.63 eV wide at half its height in the cold, and 0.67 eV at 300 K. The two states' parabolas cross 1.3 eV up, which is the classical barrier to capture without light. Any error in HSE06's gap passes into these energies.", "At a charge of +6 at least one starting structure didn't settle, or moved atoms too far out for this cell, and is left out. Where Mo has a partly filled d or f shell, its levels are less sure, since r²SCAN misplaces such a shell. No run was made at a negative charge, since the search stops where PBEsol shows no level of the defect's own for more electrons, so such a state isn't ruled out. At a charge of +6 the correction for the cell's size is 3.5 eV. It takes the charge as a point, and hasn't been tested here at so high a charge, so what rests on that state is less sure than usual.", "These further numbers aren't settled. Another state at a charge of +6 isn't counted, since a rearrangement reached the far half of the cell. If it is counted, then by r²SCAN's own states, at +6, +5, +4, +3, +2, +1 and 0, (+6/+3) lies 2.68 eV above the valence-band top.", "The chemical potentials rest on energies at 0 K in r²SCAN, by our DFT code, of the elements, the host and any competing phases, each relaxed within its symmetry and searched for lower magnetic states in small cells. Those phases were picked from lists of known and predicted crystals by earlier calculations and learned potentials' estimates, so one may have been missed. Unmeasured cells that seem to be only the host with a little of the guest weren't counted."], "on HSE06": ["The defect's levels aren't settled, since at a charge of +6 a rearrangement reached the far half of the cell. Started from the same rearrangement, the perfect supercell gains nothing that matters in PBEsol, so the rearrangement is the defect's own, and reaches too far for this cell. The study goes on without counting those runs of the defect, so none of the numbers below is settled.", "Our DFT code then relaxed the perfect cell and ten of the defect's structures in HSE06, on the same lattice. The perfect cell's atoms moved by up to 0.02 Å, which gained 0.05 eV, and the defect's structures were given the same moves beforehand. The valence-band top and the gap of 5.53 eV are HSE06's by our DFT code for the crystal's own cell, whose atoms were relaxed likewise, but on a k-mesh and with its symmetry kept. That widened the gap by 0.03 eV.", "At each structure's end our DFT code searched for a lower electronic state, with the net spin free. The atoms were held in that search, so it can miss a state that is lower only once they have moved. For the states that count it found none more than 0.03 eV lower.", "At a charge of +3 the defect was also relaxed from the structure and spin that it has in DD-RSH-CAM, which gave the state that counts, whose gain on relaxing is from there.", "At a charge of +4, with two unpaired electrons and 66% of the atoms' spin on one Mo, it has 6 O at 1.93 to 2.04 Å, and one Zr atom has moved 0.7 Å away from it. At a charge of +5, with one unpaired electron and 62% of the atoms' spin on one Mo, it has 6 O at 1.85 to 2.00 Å, and 3 O atoms have moved 0.7 to 0.9 Å off their sites. At a charge of +6, it has 7 O at 1.83 to 2.07 Å, and one O atom has moved 0.9 Å towards it. At a charge of +2, it has 7 O at 2.03 to 2.36 Å.", "The defect's own relaxation in HSE06 gained 0.07 eV at +6, 0.06 eV at +5, 0.18 eV at +4, 0.08 eV at +3, 0.03 eV at +2, 0.04 eV at +1 and 0.05 eV at 0.", "At a charge of +4 the defect can capture an electron from the conduction-band bottom, which frees 3.14 eV. Its luminescence isn't settled, since its levels aren't, so these numbers are only for information. The atoms then move, by 2.5 amu^½ Å in mass-weighted distance, and give 0.95 eV to phonons, so the emission peaks at 2.19 eV. Of that relaxation, 0.28 eV is the correction for the cell's size, mostly for the ions' polarisation beyond it. The motion and its forces are only those within the cell. By the forces that set off that motion, the phonons' mean energy is 79 meV, and so the Huang–Rhys factor is 12. That makes the band 0.65 eV wide at half its height in the cold, and 0.68 eV at 300 K. The two states' parabolas cross 1.3 eV up, which is the classical barrier to capture without light. Any error in HSE06's gap passes into these energies.", "At a charge of +6 at least one starting structure didn't settle, or moved atoms too far out for this cell, and is left out. Where Mo has a partly filled d or f shell, its levels are less sure, since its starting structures and spins come from semilocal functionals, and a hybrid too can misplace such a shell. No run was made at a negative charge, since the search stops where PBEsol shows no level of the defect's own for more electrons, so such a state isn't ruled out. At a charge of +6 the correction for the cell's size is 2.2 eV. It takes the charge as a point, and hasn't been tested here at so high a charge, so what rests on that state is less sure than usual.", "These further numbers aren't settled. Another state at a charge of +6 isn't counted, since a rearrangement reached the far half of the cell before the hybrid's own relaxation. If it is counted, then by HSE06's own states, at +6, +5, +4, +3, +2, +1 and 0, (+6/+3) lies 2.51 eV above the valence-band top."], "on DD-RSH-CAM": ["The defect's levels aren't settled, since at a charge of +6 a rearrangement reached the far half of the cell. Started from the same rearrangement, the perfect supercell gains nothing that matters in PBEsol, so the rearrangement is the defect's own, and reaches too far for this cell. The study goes on without counting those runs of the defect, so none of the numbers below is settled.", "Our DFT code then relaxed the perfect cell and ten of the defect's structures in DD-RSH-CAM, on the same lattice. The perfect cell's atoms moved by up to 0.06 Å, which gained 0.20 eV, and the defect's structures were given the same moves beforehand. The valence-band top and the gap of 6.48 eV are DD-RSH-CAM's by our DFT code for the crystal's own cell, whose atoms were relaxed likewise, but on a k-mesh and with its symmetry kept. That widened the gap by 0.08 eV. DD-RSH-CAM's share of exact exchange falls from 100% at short range to 20% at long range, which is the inverse of the crystal's electronic permittivity, and is half way between at 0.3 Å. Where a band edge is made of d levels whose shell isn't full, DD-RSH-CAM's gap can be far too wide: by 1 to 3 eV in the monoxides from MnO to NiO (Liu et al., 2020, J. Phys.: Condens. Matter 32, 015502). In our tests it is 0.7 eV too wide in TiO₂, whose shell is empty, and in LiCoO₂, whose cobalt has no moment, it is 6.5 eV where HSE06 gives 4.2.", "At each structure's end our DFT code searched for a lower electronic state, with the net spin free. The atoms were held in that search, so it can miss a state that is lower only once they have moved. For the states that count it found none more than 0.03 eV lower.", "At a charge of +3 the defect was also relaxed from the structure and spin that it has in HSE06, which gave no clearly lower state that it holds tightly.", "It takes more than one electron at once (negative U), and there the charge +2 lies 0.20 eV higher. (+1/0) lies 4.74 eV above the valence-band top and 1.73 eV below the conduction-band bottom.", "That puts (+6/+5) 4.78 eV, (+5/+4) 3.17 eV, (+4/+3) 3.16 eV, (+3/+2) 2.69 eV, (+2/+1) 2.16 eV and (+1/0) 1.50 eV below HSE06's conduction-band bottom.", "At a charge of +4, with two unpaired electrons and 69% of the atoms' spin on one Mo, it has 6 O at 1.93 to 2.02 Å, and one Zr atom has moved 0.8 Å away from it. At a charge of +5, with one unpaired electron and 64% of the atoms' spin on one Mo, it has 6 O at 1.83 to 1.98 Å, and one Zr atom has moved 0.9 Å away from it. At a charge of +3, with three unpaired electrons and 68% of the atoms' spin on one Mo, it has 6 O at 2.01 to 2.07 Å. At a charge of +6, it has 7 O at 1.81 to 2.05 Å, and one O atom has moved 0.9 Å towards it. At a charge of +1, with one unpaired electron and 72% of the atoms' spin on one Mo, it has 6 O at 2.06 to 2.20 Å.", "The defect's own relaxation in DD-RSH-CAM gained 0.28 eV at +6, 0.30 eV at +5, 0.41 eV at +4, 0.28 eV at +3, 0.09 eV at +2, 0.15 eV at +1 and 0.19 eV at 0.", "At a charge of +4 the defect can capture an electron from the conduction-band bottom, which frees 3.62 eV. Its luminescence isn't settled, since its levels aren't, so these numbers are only for information. The atoms then move, by 2.4 amu^½ Å in mass-weighted distance, and give 1.04 eV to phonons, so the emission peaks at 2.58 eV. Of that relaxation, 0.30 eV is the correction for the cell's size, mostly for the ions' polarisation beyond it. The motion and its forces are only those within the cell. By the forces that set off that motion, the phonons' mean energy is 81 meV, and so the Huang–Rhys factor is 13. That makes the band 0.69 eV wide at half its height in the cold, and 0.72 eV at 300 K. The two states' parabolas cross 1.6 eV up, which is the classical barrier to capture without light. Any error in DD-RSH-CAM's gap passes into these energies.", "At a charge of +6 at least one starting structure didn't settle, or moved atoms too far out for this cell, and is left out. Where Mo has a partly filled d or f shell, its levels are less sure, since its starting structures and spins come from semilocal functionals, and a hybrid too can misplace such a shell. No run was made at a negative charge, since the search stops where PBEsol shows no level of the defect's own for more electrons, so such a state isn't ruled out. At a charge of +6 the correction for the cell's size is 2.1 eV. It takes the charge as a point, and hasn't been tested here at so high a charge, so what rests on that state is less sure than usual.", "These further numbers aren't settled. Another state at a charge of +6 isn't counted, since a rearrangement reached the far half of the cell before the hybrid's own relaxation. If it is counted, then by DD-RSH-CAM's own states, at +6, +5, +4, +3, +2, +1 and 0, (+6/+3) lies 2.97 eV above the valence-band top."]}, "run_times": ["HSE06 single point, with a search for lower states, in our DFT code, 2 runs (96 to 97 atoms): 512 to 646 s each on 8 vCPUs (AMD EPYC).", "HSE06 relaxation, with a search for lower states, in our DFT code, 3 runs (96 to 97 atoms): 405 to 2,286 s each on 8 vCPUs (AMD EPYC, Intel Xeon).", "HSE06 band edges of the host in our DFT code (12 atoms): 16 s on 16 vCPUs (AMD EPYC).", "HSE06 relaxation of the host's own cell in our DFT code (12 atoms): 37 s on 8 vCPUs (AMD EPYC).", "HSE06 band edges of the host in our DFT code (12 atoms): 73 s on 8 vCPUs (Intel Xeon).", "HSE06 relaxation, with a search for lower states, in our DFT code, 9 runs (97 atoms): 20 to 58 s each on one H200.", "DD-RSH-CAM single point, with a search for lower states, in our DFT code, 2 runs (96 to 97 atoms): 825 to 1,651 s each on 8 vCPUs (AMD EPYC, Intel Xeon).", "DD-RSH-CAM relaxation, with a search for lower states, in our DFT code, 3 runs (96 to 97 atoms): 855 to 4,416 s each on 8 vCPUs (AMD EPYC, Intel Xeon).", "DD-RSH-CAM band edges of the host in our DFT code (12 atoms): 26 s on 16 vCPUs (AMD EPYC).", "DD-RSH-CAM relaxation of the host's own cell in our DFT code (12 atoms): 79 s on 8 vCPUs (AMD EPYC).", "DD-RSH-CAM band edges of the host in our DFT code (12 atoms): 36 s on 8 vCPUs (AMD EPYC).", "DD-RSH-CAM relaxation, with a search for lower states, in our DFT code, 9 runs (97 atoms): 36 to 115 s each on one H200."]}